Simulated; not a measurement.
{"formula": "Y5Rh4Ir", "space_group": "P4/mmm", "property": "magnetic ground state among collinear orders", "method": {"name": "r²SCAN", "program": "dft", "known_error": "On metals with no moment on V to Ni or in an f shell in our tests, it told rightly whether a magnet has a net moment or is an antiferromagnet in 4 of 7, gave moments to 7 of 18 that have no magnetic order, and made weak magnets' moments several times too large. Its competing phases and elements may have used any of our builds. Put on one zero, their energies agreed within 0.13 meV per atom in nine of ten, but about one magnetic run in fifty ended in another state."}, "notes": ["The moments are spins alone, and a site's is that within a sphere whose radius is about 0.4 of its atom's shortest bond.", "The values with spin–orbit coupling rest on a further run, with no atom moved and the spins started along c. All the others leave it out.", "The polarisation is averaged over about 0.1 eV."], "caution": "Some of these results are doubtful; see the notes after them.", "structure": {"cell": {"a": 3.422, "c": 17.025}, "sites": [["Y", "1a", 0, 0, 0], ["Y", "2g", 0, 0, 0.1999], ["Y", "2g", 0, 0, 0.4004], ["Rh", "2h", 0.5, 0.5, 0.0999], ["Rh", "2h", 0.5, 0.5, 0.2989], ["Ir", "1d", 0.5, 0.5, 0.5]], "relaxed_in": "r²SCAN", "starting_structure": "a calculated one from the Alexandria database"}, "values": {"magnetic_order": "ferromagnetic", "kind_of_order_is_decided_in_this_method": false, "net_moment_μB_per_formula_unit": 0.18, "magnetisation_T": 0.011, "site_moments_μB": {"Ir": 0.21}, "spin_polarisation_at_fermi_level_percent": 4, "with_spin_orbit": {"sizes_of_spin_moments_μB": {"Ir": 0.22}, "net_spin_moment_μB_per_formula_unit": 0.19}, "without_it_on_the_same_k_points": {"sizes_of_spin_moments_μB": {"Ir": 0.25}, "net_spin_moment_μB_per_formula_unit": 0.27}, "list_of_orders": [{"order": "parallel spins", "energy_meV_per_magnetic_atom": 0}, {"order": "spins opposed in all of the Ir–Ir pairs at 17.02 Å", "energy_meV_per_magnetic_atom": 0.7}, {"order": "no moments", "energy_meV_per_magnetic_atom": 7.0}]}, "ground_state": {"method": "r²SCAN", "program": "dft", "energy_above_hull_meV_per_atom": 7}, "notes_on_the_results": {"notes": ["By their coarse meshes of k-points, the list's energies can be several meV off.", "The magnetic order is undecided, since the lowest states are too close to rank with confidence. The values are for one of them. DFT often gives a metal weak moments that the real one lacks, so this one's may not be real.", "No state is clearly lower than this one, of those found from eight collinear starts. The list's distances and energies, per Ir, are from rougher runs with fewer k-points, on the structure relaxed from parallel spins. With the full k-points, and relaxed only where that promised a gain, the best other state lies 0.3 meV per Ir higher. One rougher run, whose opposed spins are slight within the atomic spheres, ended 2.7 meV per Ir above parallel spins, and isn't counted among the other states."]}}